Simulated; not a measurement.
{"formula": "CsAuCl3", "space_group": "I4/mmm", "property": "relaxed structure and formation energy", "method": {"name": "r²SCAN+rVV10", "program": "dft", "known_error": "On compounds with a large volume per atom in our tests, it missed measured formation enthalpies by 0.06 eV per atom and volumes by 1.7% on average. Its competing phases and elements may have used one too. Put on one zero, their energies agreed within 0.13 meV per atom in nine of ten, but about one magnetic run in fifty ended in another state."}, "notes": ["A learned potential took the relaxation's first steps, and DFT finished it. No distortion of lower symmetry was looked for, except any that an order of spins or orbitals brings, so the crystal may be unstable against one.", "The values with spin–orbit coupling rest on a further run, with no atom moved. All the others leave it out.", "The hull is built from a list of measured and predicted phases of these elements, in the same method. Most of those were relaxed by a learned potential and then loosely by DFT, which in a few left the potential's cell as it was.", "In our tests the cohesive energies of 22 transition metals missed by 0.4 eV per atom on average, and a compound carries its elements' errors in proportion.", "A label such as Au1 counts that element's sites, in the structure's order.", "The formation energy is relative to bcc Cs, fcc Au and Cl₂ molecules."], "caution": "Some of these results are doubtful; see the notes after them.", "structure": {"cell": {"a": 7.342, "c": 10.799}, "sites": [["Cs", "4d", 0, 0.5, 0.25], ["Au", "2a", 0, 0, 0], ["Au", "2b", 0, 0, 0.5], ["Cl", "4e", 0, 0, 0.2143], ["Cl", "8h", 0.2744, 0.2744, 0]], "relaxed_in": "r²SCAN+rVV10", "before_relaxation": {"source": "a measured one from the Crystallography Open Database", "space_group": "I4/mmm", "cell": {"a": 7.49, "c": 10.87}, "sites": [["Cs", "4d", 0, 0.5, 0.25], ["Au", "2a", 0, 0, 0], ["Au", "2b", 0, 0, 0.5], ["Cl", "4e", 0, 0, 0.212], ["Cl", "8h", 0.272, 0.272, 0]]}}, "values": {"formation_energy_eV_per_atom": -1.32, "energy_above_hull_meV_per_atom": 0, "cohesive_energy_eV_per_atom": 3.03, "band_gap_eV": 0.55, "gap_is_direct": false, "least_direct_gap_eV": 0.6, "density_g_per_cm3": 4.98, "volume_Å3_per_atom": 29.1, "magnetic_order": "none", "formation_energy_with_spin_orbit_eV_per_atom": -1.32, "band_gap_with_spin_orbit_eV": 0.53, "least_direct_gap_with_spin_orbit_eV": 0.57, "dimensions_of_bonding": 3, "is_polar": false, "nearest_neighbours_Å": {"Au–Cl": 2.31, "Cs–Cl": 3.69}, "neighbours": {"Cs": "12 Cl (4 at 3.69 and 8 at 3.75 Å) [CsCl₁₂ cuboctahedron]", "Au1": "6 Cl (2 at 2.31 and 4 at 2.85 Å, the nearest two 180° apart)", "Au2": "6 Cl (4 at 2.34 and 2 at 3.09 Å) [AuCl₄ square]", "Cl1": "2 Au at 2.31 and 3.09 Å (180° apart) and 4 Cs at 3.69 Å", "Cl2": "2 Au at 2.34 and 2.85 Å (180° apart) and 4 Cs at 3.75 Å"}, "lowest_mixture_of_other_formulas": [{"formula": "Cs3Au3Cl8", "space_group": "C2/c", "share_of_atoms": 0.7, "formation_energy_eV_per_atom": -1.327, "structure_is_by_analogy": true}, {"formula": "CsAuCl4", "space_group": "C2/c", "share_of_atoms": 0.3, "formation_energy_eV_per_atom": -1.208, "structure_is_from": "the Materials Project"}], "energy_above_that_mixture_meV_per_atom": -29}, "measured": ["Measured at an unlisted temperature: a = 7.490 Å and c = 10.870 Å (Elliott and Pauling, Journal of the American Chemical Society, 1938; COD 1010201). Cells that old were often given in kX units, and so may be 0.2% too short. The relaxed volume is 4.5% smaller. In the measured cell, the relaxed fractional coordinates put every atom within 0.03 Å of its measured place.", "Measured: volume 30.49 Å³/atom (diffraction)."], "notes_on_the_results": {"notes": ["With a gap as narrow as this crystal's, r²SCAN+rVV10 can put the wrong valley lowest, as it does in Ge.", "Through its 6 Cl, each Au shares corners with 6 Au (Au–Cl–Au 180°). That count leaves out Cs.", "Learned potentials relaxed some other structures of this formula and put them higher, and DFT didn't calculate them. The nearest is in space group Pm-3m, and is estimated to lie about 60 meV per atom higher.", "The relaxed crystal is itself among the listed phases, one from the Materials Project, and the Materials Project or the COD lists a sample in its space group.", "No moments survive from a start with parallel spins.", "The band gap is indirect, from a point near k = (0.4, 0, 0) to a point near k = (0.5, 0, 0). At their nearest, the two edges' k-points lie 0.09 Å⁻¹ apart. The least direct gap lies at a point near k = (0.47, 0, 0). Here k is in the reciprocal axes of the conventional cell.", "In our tests on compounds of Rh, Ir, Pd, Pt or Au with oxygen or a halogen, so narrow a gap in r²SCAN+rVV10 was typically 45 to 65% narrower than HSE06's, which may itself be too wide."]}, "run_times": {"relaxation_and_ground_state": ["r²SCAN+rVV10 single point, 3 runs (10 atoms): from 8 s (3×3×3 k-mesh, spin-polarised) to 11 s (75 k-points) on 4 vCPUs (Intel Xeon), summing to 28 s.", "r²SCAN+rVV10 relaxation (10 atoms, 3×3×3 k-mesh, 6 steps): 16 s on 4 vCPUs (Intel Xeon).", "r²SCAN+rVV10 single point with band energies (10 atoms, 75 k-points, bands at 62 k-points): 7 s on 16 vCPUs (Intel Xeon).", "r²SCAN+rVV10 single point with band energies (10 atoms, 75 k-points, bands at 24 k-points): 13 s on 4 vCPUs (Intel Xeon).", "r²SCAN+rVV10+SOC single point with band energies (10 atoms, 75 k-points, bands at 11 k-points): 9 s on 16 vCPUs (AMD EPYC).", "Together these used 8.1 vCPU-minutes."]}}